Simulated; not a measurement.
{"series": "Core levels after adsorption of the metal carbonyls on bare monoclinic HfO₂(-111)", "what_changes": "the metal", "about": "These values are gathered from the members' own records, and the series may have further members that aren't given here. A pair of members is compared in the methods that have both. The methods disagree on it if two put it in opposite orders, each by more than any stated margin, and it's otherwise too close to tell if one is within that margin. Signs are counted likewise. A percentage is null where the mean size is within the margin. Agreement between methods doesn't show that they're right.", "quantities": [{"quantity": "O 1s binding energy from the clean face's vacuum level, in eV", "methods_and_checks": ["Plane-wave PAW DFT in VASP 6.6.1, as the difference of total energies with and without a core hole, corrected on a surface for the hole's periodic images. Each functional takes the same structure, which r²SCAN+rVV10 in our DFT code relaxed, mostly from a learned potential's proposal. Each element's binding energies are tied to one measured line, so the functionals' agreement on their size shows little, and it's their changes between members that test them. The runs have a frozen core, and on our test molecules r²SCAN's 2p shifts of Al, Si, P and S were on average 6 to 7% larger than all-electron PySCF's, by up to 0.6 eV, and some metals' were off by as large a share or more. A small shift whose initial- and final-state parts nearly cancel can be off by a larger one. A member with unlike atoms of an element gives the sort that its note names. Unless the quantity names an element, that atom can be of another element from one member to the next, as the one that binds comes first. Outside metals each face has its own zero, its vacuum level, so a change of binding energy between faces includes that of their potentials, and spectra wouldn't show it as it stands. Members can differ in their site and coverage, and their own records have the known errors."], "members": [{"member": "Mo(CO)6", "note": "", "r²SCAN": 537.53, "HSE06": 537.5, "PBEsol": 537.55}, {"member": "W(CO)6", "note": "1s of O in W(CO)6, bonded to C, and to Hf of the surface; the mean of 1 at 536.50 and 2 at 538.29 in r²SCAN; its sort is unchecked against measurements", "r²SCAN": 537.69, "HSE06": 537.67, "PBEsol": 537.71}], "agreement": {"margin": 0.1, "all methods": {"on_each_member's_sign": {"agree": 2, "disagree": 0}, "on_each_pair's_order": {"agree": 1, "disagree": 0}}, "HSE06 against r²SCAN": {"on_each_member's_sign": {"agree": 2, "disagree": 0}, "on_each_pair's_order": {"agree": 1, "disagree": 0}, "mean_difference": -0.025, "mean_absolute_difference_as_percent_of_the_mean_size": 0.0, "mean_absolute_difference_in_changes_between_members_as_percent_of_their_mean_size": 6.2}, "PBEsol against r²SCAN": {"on_each_member's_sign": {"agree": 2, "disagree": 0}, "on_each_pair's_order": {"agree": 1, "disagree": 0}, "mean_difference": 0.02, "mean_absolute_difference_as_percent_of_the_mean_size": 0.0, "mean_absolute_difference_in_changes_between_members_as_percent_of_their_mean_size": 0.0}}}, {"quantity": "C 1s binding energy from the clean face's vacuum level, in eV", "methods_and_checks": ["Plane-wave PAW DFT in VASP 6.6.1, as the difference of total energies with and without a core hole, corrected on a surface for the hole's periodic images. Each functional takes the same structure, which r²SCAN+rVV10 in our DFT code relaxed, mostly from a learned potential's proposal. Each element's binding energies are tied to one measured line, so the functionals' agreement on their size shows little, and it's their changes between members that test them. The runs have a frozen core, and on our test molecules r²SCAN's 2p shifts of Al, Si, P and S were on average 6 to 7% larger than all-electron PySCF's, by up to 0.6 eV, and some metals' were off by as large a share or more. A small shift whose initial- and final-state parts nearly cancel can be off by a larger one. A member with unlike atoms of an element gives the sort that its note names. Unless the quantity names an element, that atom can be of another element from one member to the next, as the one that binds comes first. Outside metals each face has its own zero, its vacuum level, so a change of binding energy between faces includes that of their potentials, and spectra wouldn't show it as it stands. Members can differ in their site and coverage, and their own records have the known errors."], "members": [{"member": "Mo(CO)6", "note": "Its energy was slow to settle, probably as electrons drifted into a level that the hole pulls down, so every functional's value may include some or all of that transfer.", "r²SCAN": 292.08, "HSE06": 292.38, "PBEsol": 292.09}, {"member": "W(CO)6", "note": "1s of C in W(CO)6, bonded to O and W, and to O of the surface; its own record has a doubt; its sort is unchecked against measurements. Its energy was slow to settle, probably as electrons drifted into a level that the hole pulls down, so every functional's value may include some or all of that transfer.", "r²SCAN": 292.28, "HSE06": 292.6, "PBEsol": 292.27}], "agreement": {"margin": 0.1, "all methods": {"on_each_member's_sign": {"agree": 2, "disagree": 0}, "on_each_pair's_order": {"agree": 1, "disagree": 0}}, "HSE06 against r²SCAN": {"on_each_member's_sign": {"agree": 2, "disagree": 0}, "on_each_pair's_order": {"agree": 1, "disagree": 0}, "mean_difference": 0.31, "mean_absolute_difference_as_percent_of_the_mean_size": 0.1, "mean_absolute_difference_in_changes_between_members_as_percent_of_their_mean_size": 10.0}, "PBEsol against r²SCAN": {"on_each_member's_sign": {"agree": 2, "disagree": 0}, "on_each_pair's_order": {"agree": 1, "disagree": 0}, "mean_difference": 0.0, "mean_absolute_difference_as_percent_of_the_mean_size": 0.0, "mean_absolute_difference_in_changes_between_members_as_percent_of_their_mean_size": 10.0}}}, {"quantity": "shift from the substrate's own line, of a surface atom that the species has changed, in eV", "methods_and_checks": ["Plane-wave PAW DFT in VASP 6.6.1, as the difference of total energies with and without a core hole, corrected on a surface for the hole's periodic images. Each functional takes the same structure, which r²SCAN+rVV10 in our DFT code relaxed, mostly from a learned potential's proposal. Each element's binding energies are tied to one measured line, so the functionals' agreement on their size shows little, and it's their changes between members that test them. The runs have a frozen core, and on our test molecules r²SCAN's 2p shifts of Al, Si, P and S were on average 6 to 7% larger than all-electron PySCF's, by up to 0.6 eV, and some metals' were off by as large a share or more. A small shift whose initial- and final-state parts nearly cancel can be off by a larger one. A member with unlike atoms of an element gives the sort that its note names. Unless the quantity names an element, that atom can be of another element from one member to the next, as the one that binds comes first. Outside metals each face has its own zero, its vacuum level, so a change of binding energy between faces includes that of their potentials, and spectra wouldn't show it as it stands. Members can differ in their site and coverage, and their own records have the known errors."], "members": [{"member": "Mo(CO)6", "note": "4f7/2 of surface Hf bonded to 6 O, and to O of the species; its sort is unchecked against measurements", "r²SCAN": 0.06, "HSE06": 0.09, "PBEsol": 0.04}, {"member": "W(CO)6", "note": "4f7/2 of surface Hf bonded to 6 O, and to O of the species; its sort is unchecked against measurements", "r²SCAN": 0.18, "HSE06": 0.21, "PBEsol": 0.16}], "agreement": {"margin": 0.1, "all methods": {"on_each_member's_sign": {"agree": 1, "disagree": 0, "too_close_to_tell": 1}, "on_each_pair's_order": {"agree": 1, "disagree": 0}}, "HSE06 against r²SCAN": {"on_each_member's_sign": {"agree": 1, "disagree": 0, "too_close_to_tell": 1}, "on_each_pair's_order": {"agree": 1, "disagree": 0}, "mean_difference": 0.03, "mean_absolute_difference_as_percent_of_the_mean_size": 25.0, "mean_absolute_difference_in_changes_between_members_as_percent_of_their_mean_size": 0.0}, "PBEsol against r²SCAN": {"on_each_member's_sign": {"agree": 1, "disagree": 0, "too_close_to_tell": 1}, "on_each_pair's_order": {"agree": 1, "disagree": 0}, "mean_difference": -0.02, "mean_absolute_difference_as_percent_of_the_mean_size": 16.7, "mean_absolute_difference_in_changes_between_members_as_percent_of_their_mean_size": 0.0}}}]}